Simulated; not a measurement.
{"formula": "Sc5In2Ga2", "space_group": "Cmce", "property": "electric field gradients and quadrupole couplings", "method": {"name": "r²SCAN", "program": "dft", "known_error": "In our tests on 74 crystals, none a known magnet or with a U, 83 quadrupole couplings lay typically 10% from the measured ones, but small ones can be far off, and in four salts with nearly degenerate d orbitals Fe's Mössbauer splittings were mostly 1.6 to 3 times too large."}, "notes": ["The gradients are for atoms at rest. Vzz is the tensor's principal value of largest size. A coupling is the size of eQVzz/h, for the isotope's tabulated quadrupole moment Q (Stone, IAEA, INDC(NDS)-0833, 2021). A site's number counts its element's sites in the structure's order.", "Spin–orbit coupling is left out, which can move the gradients at and beside In. In our tests it moved some heavy elements' by next to nothing, and Bi's in Bi₂Se₃ by over half.", "The gradients are those of the magnetic state, whose order, uneven filling of the orbitals or slight distortion can give a site a gradient or an asymmetry that the structure's symmetry forbids. Where it makes a site's atoms differ, the largest is given. An NQR line leaves out the hyperfine field of that order, which would split it."], "caution": "Some of these results are doubtful; see the notes after them.", "structure": {"cell": {"a": 15.057, "b": 7.353, "c": 7.18}, "sites": [["Sc", "4a", 0, 0, 0], ["Sc", "16g", 0.1264, 0.1846, 0.3208], ["In", "8d", 0.2211, 0, 0], ["Ga", "8f", 0, 0.1208, 0.6231]], "relaxed_in": "r²SCAN", "starting_structure": "a calculated one from the Alexandria database"}, "values": {"sites": {"Sc1": {"Vzz_1e21_V_per_m2": 2.32, "asymmetry": 0.41, "isotope": "45Sc", "quadrupole_coupling_size_MHz": 12.3, "highest_NQR_line_MHz": 2.6}, "Sc2": {"Vzz_1e21_V_per_m2": 1.81, "asymmetry": 0.8, "isotope": "45Sc", "quadrupole_coupling_size_MHz": 9.62, "highest_NQR_line_MHz": 1.92}, "In": {"Vzz_1e21_V_per_m2": 14.0, "asymmetry": 0.33, "isotope": "115In", "quadrupole_coupling_size_MHz": 261, "highest_NQR_line_MHz": 43.2}, "Ga": {"Vzz_1e21_V_per_m2": 2.65, "asymmetry": 0.84, "Vzz_axis": "towards a neighbouring Ga", "isotope": "69Ga", "quadrupole_coupling_size_MHz": 11.0, "highest_NQR_line_MHz": 6.09}}}, "ground_state": {"method": "r²SCAN", "program": "dft", "energy_above_hull_meV_per_atom": 57, "magnetic_order": "ferromagnetic", "kind_of_order_is_decided_in_this_method": false}, "notes_on_the_results": {"notes": ["By Löwdin's projections, Ga's p orbital along the axis of Vzz holds 0.85 electrons, and the two across it 1.02 each on average. These counts move charge from anions to cations, so they compare only between sites with like neighbours, and to about 0.03 electron. In our tests an imbalance of under 0.2 electron followed the gradient poorly.", "At Sc1, Sc2 and In, a coarser mesh of k-points may change the gradient by up to a quarter, or by 0.04 × 10²¹ V/m² where it is small.", "Where the asymmetry is near 1, Vzz's sign and axis say little.", "The remaining notes are on the crystal's structure and ground state.", "The magnetic order is undecided, since the lowest states are too close to rank with confidence. DFT often gives a metal weak moments that the real one lacks, so this one's may not be real."]}, "run_times": {"this_property": ["r²SCAN single point with electric field gradients, 2 runs (18 atoms, spin-polarised): 2.5 min (256 k-points) and 3.2 min (504 k-points) on 16 vCPUs (Intel Xeon).", "r²SCAN single point (18 atoms, 256 k-points, spin-polarised): 2.1 min on 16 vCPUs (Intel Xeon).", "Together these used 2.1 vCPU-hours."]}}